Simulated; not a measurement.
{"formula": "Ir4Pt", "space_group": "Immm", "property": "Bader charges", "method": {"name": "r²SCAN, with Bader's analysis of the density", "program": "our DFT code", "known_error": "In our tests on over 100 crystals, our DFT code's and VASP's mean charges of an element differed by 0.01 e in the median, and by about 0.3 e at most, in perchlorates, where our DFT code's match a calculation with all the electrons."}, "notes": ["A Bader charge is not an oxidation state: in a salt it's usually smaller, and in an alloy it also counts how the atoms share the space.", "Our own script averages the atoms' charges, and gives any maximum of the density on a bond between two like atoms of a non-metal or metalloid to those atoms.", "Electrons between the atoms, as in an electride, count as an atom's unless the density has a maximum there.", "The values leave out spin–orbit coupling."], "structure": {"cell": {"a": 2.732, "b": 3.856, "c": 13.677}, "sites": [["Ir", "4i", 0, 0, 0.2008], ["Ir", "4i", 0, 0, 0.3975], ["Pt", "2a", 0, 0, 0]], "relaxed_in": "r²SCAN", "starting_structure": "a calculated one from the Alexandria database"}, "values": {"mean_charges_e": {"Ir": 0.03, "Pt": -0.14}, "mean_basin_volumes_Å3": {"Ir": 14.3, "Pt": 14.7}}, "ground_state": {"method": "r²SCAN", "program": "our DFT code", "energy_above_hull_meV_per_atom": 45, "magnetic_order": "none"}, "run_times": {"this_property": ["Our DFT code, r²SCAN single point with Bader charges (5 atoms, 1,280 k-points): 17 s on 4 vCPUs (AMD EPYC)."]}}